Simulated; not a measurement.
{"formula": "La3SnC", "space_group": "P-1", "property": "electric field gradients and quadrupole couplings", "method": {"name": "r²SCAN", "program": "dft", "known_error": "In our tests on 74 crystals, 83 quadrupole couplings of various elements lay typically 10% from the measured ones, and within 25% four times in five, though small ones can be far off."}, "notes": ["The gradients are for atoms at rest. Vzz is the tensor's principal value of largest size. A coupling is the size of eQVzz/h, for the isotope's tabulated quadrupole moment Q (Stone, IAEA, INDC(NDS)-0833, 2021). A site's number counts its element's sites in the structure's order.", "Spin–orbit coupling is left out, which can move the gradients at and beside Sn. In our tests it moved some heavy elements' by next to nothing, and Bi's in Bi₂Se₃ by over half."], "caution": "Some of these results are doubtful; see the notes after them.", "values": {"sites": {"La1": {"Vzz_1e21_V_per_m2": -26.0, "asymmetry": 0.72, "Vzz_axis": "towards a neighbouring C", "isotope": "139La", "quadrupole_coupling_size_MHz": 130, "highest_NQR_line_MHz": 26.2}, "La2": {"Vzz_1e21_V_per_m2": -15.1, "asymmetry": 0.59, "Vzz_axis": "at 24° to its shortest bond (to C)", "isotope": "139La", "quadrupole_coupling_size_MHz": 75.0, "highest_NQR_line_MHz": 15.5}, "La3": {"Vzz_1e21_V_per_m2": -12.9, "asymmetry": 0.49, "Vzz_axis": "towards a neighbouring C", "isotope": "139La", "quadrupole_coupling_size_MHz": 64.1, "highest_NQR_line_MHz": 13.4}, "Sn": {"Vzz_1e21_V_per_m2": -7.81, "asymmetry": 0.68}, "C": {"Vzz_1e21_V_per_m2": -2.09, "asymmetry": 0.21}}}, "structure": {"cell": {"a": 6.322, "b": 7.106, "c": 7.367, "alpha": 61.43, "beta": 85.17, "gamma": 84.68}, "sites": [["La", "2i", 0.1744, 0.1431, 0.1266], ["La", "2i", 0.2806, 0.1963, 0.5938], ["La", "2i", 0.3236, 0.6593, 0.1187], ["Sn", "2i", 0.2236, 0.6604, 0.653], ["C", "2i", 0.4565, 0.0388, 0.9034]], "relaxed_in": "r²SCAN", "starting_structure": "a calculated one from the Alexandria database"}, "ground_state": {"method": "r²SCAN", "program": "dft", "energy_above_hull_meV_per_atom": 64, "magnetic_order": "none"}, "notes_on_the_results": {"notes": ["At Sn and C, a coarser mesh of k-points may change the gradient by up to a quarter, or by 0.04 × 10²¹ V/m² where it is small.", "The remaining notes are on the crystal's structure and ground state.", "The crystal lies 64 meV per atom above another structure of this formula, one from the Materials Project in space group Pm-3m."]}, "run_times": {"this_property": ["r²SCAN single point with electric field gradients, 2 runs (10 atoms): 16 s (720 k-points) and 61 s (1,452 k-points) on 16 vCPUs."]}}